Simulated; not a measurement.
{"formula": "C10H11CoNO8", "space_group": "P2_1", "property": "one free layer's structure and bands, and the energy to peel it off the crystal", "method": {"name": "r²SCAN+rVV10, with HSE06 for the gap that is marked so", "program": "dft", "known_error": "Layers with moments or a Hubbard U are all but untested against measurement, and in our tests of r²SCAN+rVV10 on others its exfoliation energies lay within the wide scatter of measurements for three crystals and 35% under the one measurement for a fourth, the gaps of 11 monolayers were on average a fifth narrower than tunnelling spectra give on a substrate (which itself narrows them), and the ionisation energies of three dichalcogenides were within 0.15 eV of the usual values on a substrate, so that with the narrow gaps their affinities came out 0.4 to 0.6 eV too large, while wide-gap BN's ionisation energy was 1.5 eV too small. Those tests were all without HSE06."}, "notes": ["Energies are for each Å² that the layer has in the crystal.", "The layers touch through hydrogen atoms and may be held by hydrogen bonds, which hold none of the crystals in our tests.", "X lies along the layer's a, and Y along its b.", "The layer's values leave out spin–orbit coupling.", "The free layer keeps the order of spins that it has within the crystal, and no other was tried.", "The shortest contact between the crystal's layers is H–O.", "The layer was relaxed with about 14 Å of vacuum between its images, keeping its symmetry, and wasn't tested for distortions or unstable vibrations. Its cell is converged to about 0.3% by its stress, with any steps made between relaxations in fixed cells.", "The space group and the ground state are the bulk crystal's, as are the sizes of the errors in the later notes, though their warnings about the method hold for the layer too.", "The remaining notes are on the crystal's structure and ground state.", "Without a U, the gap in r²SCAN+rVV10 of a compound with moments on an open d shell can be several times too narrow.", "r²SCAN+rVV10 can choose the wrong magnetic order, or give one to a crystal that really has none."], "caution": "Some of these results are doubtful; see the notes after them.", "values": {"exfoliation_energy_meV_per_Å2": 50.5, "exfoliation_energy_meV_per_atom": 40, "exfoliation_energy_without_relaxing_the_layer_meV_per_Å2": 83.5, "layer_band_gap_eV": 1.47, "layer_gap_is_direct": null, "layer_least_direct_gap_eV": 1.47, "layer_least_direct_gap_at": "X", "layer_band_gap_hse06_eV": 2.98, "layer_ionisation_energy_eV": 6.18, "layer_electron_affinity_eV": 4.71, "layer_magnetic_order": "antiferromagnetic", "layer_thickness_between_outermost_nuclei_Å": 12.24, "layer_strain_when_freed_percent": {"least": -3.8, "greatest": -2.0}, "layer_spacing_in_the_crystal_Å": 10.86, "shortest_contact_between_layers_Å": 1.52}, "structure": {"free_layer": {"layer_group_in_its_standard_setting": "p2_111", "cell": {"a": 4.715, "b": 9.87, "gamma": 90.0}, "columns": ["element", "x", "y", "height_Å", "moment_within_its_sphere_μB"], "atoms": [["N", 0.382, 0.5096, -3.236, -0.01], ["N", 0.618, 0.0096, 3.236, 0.01], ["H", 0.5209, 0.4511, -5.146, 0.0], ["H", 0.3613, 0.6109, -5.122, 0.0], ["H", 0.4868, 0.915, -4.687, 0.0], ["H", 0.68, 0.2679, -4.199, 0.0], ["H", 0.9571, 0.6671, -4.163, 0.0], ["H", 0.6195, 0.1472, -3.275, 0.0], ["H", 0.5868, 0.4975, -2.928, 0.0], ["H", 0.2017, 0.0467, -2.542, 0.0], ["H", 0.0043, 0.0966, -1.44, 0.0], ["H", 0.5035, 0.5966, -0.783, 0.0], ["H", 0.8479, 0.8958, -0.558, 0.0], ["H", 0.1521, 0.3958, 0.558, 0.0], ["H", 0.4965, 0.0966, 0.783, 0.0], ["H", 0.9957, 0.5966, 1.44, 0.0], ["H", 0.7983, 0.5467, 2.542, 0.0], ["H", 0.4132, 0.9975, 2.928, 0.0], ["H", 0.3805, 0.6472, 3.275, 0.0], ["H", 0.0429, 0.1671, 4.163, 0.0], ["H", 0.32, 0.7679, 4.199, 0.0], ["H", 0.5132, 0.415, 4.687, 0.0], ["H", 0.6387, 0.1109, 5.122, 0.0], ["H", 0.4791, 0.9512, 5.146, 0.0], ["Co", 0.2108, 0.3106, -2.678, -2.52], ["Co", 0.7892, 0.8106, 2.678, 2.52], ["C", 0.0667, 0.4442, -5.107, 0.0], ["C", 0.348, 0.5091, -4.7, 0.0], ["C", 0.0197, 0.6864, -3.14, 0.0], ["C", 0.654, 0.87, -3.036, 0.0], ["C", 0.2411, 0.6142, -2.542, 0.0], ["C", 0.879, 0.7873, -2.418, 0.0], ["C", 0.3236, 0.6475, -1.237, 0.0], ["C", 0.9572, 0.8177, -1.112, 0.0], ["C", 0.7032, 0.2993, -0.783, -0.01], ["C", 0.1849, 0.75, -0.535, 0.0], ["C", 0.8151, 0.25, 0.535, 0.0], ["C", 0.2968, 0.7993, 0.783, 0.01], ["C", 0.0428, 0.3177, 1.112, 0.0], ["C", 0.6764, 0.1475, 1.237, 0.0], ["C", 0.121, 0.2873, 2.418, 0.0], ["C", 0.7589, 0.1142, 2.542, 0.0], ["C", 0.346, 0.37, 3.036, 0.0], ["C", 0.9803, 0.1864, 3.14, 0.0], ["C", 0.652, 0.0091, 4.7, 0.0], ["C", 0.9333, 0.9442, 5.107, 0.0], ["O", 0.9454, 0.4792, -6.122, -0.01], ["O", 0.6296, 0.8527, -4.355, 0.0], ["O", 0.9743, 0.3526, -4.271, -0.04], ["O", 0.5213, 0.2107, -3.851, -0.02], ["O", 0.5077, 0.9502, -2.411, 0.0], ["O", 0.0429, 0.1089, -2.381, -0.01], ["O", 0.8583, 0.374, -1.506, -0.02], ["O", 0.452, 0.2645, -1.06, -0.03], ["O", 0.548, 0.7645, 1.06, 0.03], ["O", 0.1417, 0.874, 1.506, 0.02], ["O", 0.9571, 0.6089, 2.381, 0.01], ["O", 0.4923, 0.4502, 2.411, 0.0], ["O", 0.4787, 0.7107, 3.851, 0.02], ["O", 0.0257, 0.8526, 4.271, 0.04], ["O", 0.3704, 0.3527, 4.355, 0.0], ["O", 0.0546, 0.9791, 6.122, 0.01]], "relaxed_in": "r²SCAN+rVV10"}, "bulk_crystal": {"cell": {"a": 4.899, "b": 10.071, "c": 10.886, "beta": 94.09}, "sites": [["N", "2a", 0.2029, -0.0002, 0.2796], ["H", "2a", 0.0038, -0.015, 0.2475], ["H", "2a", 0.0181, 0.0967, 0.0627], ["H", "2a", 0.0552, 0.9553, 0.4499], ["H", "2a", 0.0896, 0.2478, 0.6315], ["H", "2a", 0.0389, 0.6213, 0.3134], ["H", "2a", 0.1784, 0.3662, 0.3872], ["H", "2a", 0.2372, 0.1061, 0.4498], ["H", "2a", 0.3377, 0.0745, 0.805], ["H", "2a", 0.354, 0.6463, 0.6427], ["H", "2a", 0.389, 0.9069, 0.9541], ["H", "2a", 0.4799, 0.5608, 0.3049], ["Co", "2a", 0.3622, 0.8037, 0.2347], ["C", "2a", 0.1149, 0.8603, 0.738], ["C", "2a", 0.1668, 0.304, 0.9238], ["C", "2a", 0.2006, 0.1461, 0.1024], ["C", "2a", 0.2325, 0.0044, 0.4147], ["C", "2a", 0.3068, 0.2537, 0.041], ["C", "2a", 0.3213, 0.1061, 0.2165], ["C", "2a", 0.346, 0.7815, 0.794], ["C", "2a", 0.4486, 0.6727, 0.7324], ["C", "2a", 0.4671, 0.822, 0.9071], ["C", "2a", 0.5161, 0.4293, 0.5339], ["O", "2a", 0.0113, 0.3083, 0.3608], ["O", "2a", 0.0478, 0.9683, 0.7805], ["O", "2a", 0.0827, 0.7756, 0.0957], ["O", "2a", 0.0842, 0.7056, 0.3541], ["O", "2a", 0.3007, 0.3742, 0.852], ["O", "2a", 0.4262, 0.4521, 0.4249], ["O", "2a", 0.4103, 0.3461, 0.6029], ["O", "2a", 0.5069, 0.6149, 0.2318]], "relaxed_in": "r²SCAN+rVV10", "starting_structure": "a measured one from the Crystallography Open Database"}}, "ground_state": {"method": "r²SCAN+rVV10", "program": "dft", "energy_above_hull_meV_per_atom": 137, "magnetic_order": "antiferromagnetic", "kind_of_order_is_decided_in_this_method": false}, "notes_on_the_results": {"notes": ["The layer changes its shape when it's freed, with atoms moving by up to 1.0 Å.", "The layer's gap comes out indirect, with its valence top at S and its conduction bottom at X, but by under 0.1 eV, too little for the method to settle.", "In HSE06, by the DFT code, at the same positions and without spin–orbit coupling, the layer's gap is 2.98 eV. The crystal's gap in HSE06 is 3.47 eV.", "The remaining notes are on the crystal's structure and ground state.", "The magnetic order is undecided, since the lowest states are too close to rank with confidence."]}, "run_times": {"this_property": ["r²SCAN+rVV10 single point, 13 runs (62 atoms, spin-polarised): from 45 s to 2.5 min (both of those: 45 k-points) on 16 vCPUs, summing to 15 min.", "r²SCAN+rVV10 relaxation in a fixed cell, 11 runs (62 atoms, spin-polarised): from 2.1 min (15 k-points, cell with vacuum, 9 steps) to 5.3 min (45 k-points, 16 steps) on 16 vCPUs (AMD EPYC), summing to 35 min.", "r²SCAN+rVV10 single point with band energies, 2 runs (62 atoms, 15 k-points, spin-polarised, cell with vacuum): 2.9 min (bands at 45 k-points) and 3.9 min (bands at 58 k-points) on 16 vCPUs (AMD EPYC).", "HSE06 single point with band energies (62 atoms, 6 k-points, bands at 5 k-points, spin-polarised, cell with vacuum): 2.3 min on 32 vCPUs (AMD EPYC).", "HSE06 single point with band energies (62 atoms, 12 k-points, bands at 2 k-points, spin-polarised): 2.5 min on 16 vCPUs (AMD EPYC).", "Together these used 17 vCPU-hours."]}}